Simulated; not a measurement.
{"formula": "Rb2AcPuS4", "space_group": "P2/m", "property": "band gap", "method": {"name": "HSE06, without phonons or spin–orbit coupling", "program": "dft", "known_error": "We have no test on such magnets, and in our tests on four magnetic dioxides of actinides HSE06 missed the measured gap by 0.3 eV on average."}, "notes": ["The least direct gap is taken within one spin.", "Spin–orbit coupling, which is left out, splits a partly filled f shell, and may change this gap markedly.", "Coordinates of k are in the reciprocal axes of the conventional cell.", "The remaining notes are on the crystal's structure and ground state.", "A partly filled 5f shell has several states in r²SCAN, and a calculation can end in one that is up to 0.1 eV per atom above the lowest, with another gap and another ranking of the magnetic orders.", "r²SCAN puts the filled 5f levels of plutonium too high and the empty ones too low, so the real gap may be much wider than r²SCAN's.", "r²SCAN+rVV10 can choose the wrong magnetic order, or give one to a crystal that really has none."], "caution": "The crystal's structure or ground state is in some doubt; see the notes after the results.", "structure": {"cell": {"a": 7.435, "b": 4.317, "c": 7.998, "beta": 108.14}, "sites": [["Rb", "1a", 0, 0, 0], ["Rb", "1e", 0.5, 0.5, 0], ["Ac", "1f", 0, 0.5, 0.5], ["Pu", "1g", 0.5, 0, 0.5], ["S", "2m", 0.2483, 0, 0.7045], ["S", "2n", 0.2808, 0.5, 0.3027]], "relaxed_in": "r²SCAN+rVV10", "starting_structure": "a calculated one from the Alexandria database"}, "values": {"band_gap_eV": 2.43, "gap_type": "indirect", "valence_top_at": "Γ", "conduction_bottom_at": "zone-boundary point k = (0.5, 0.5, −0.5)", "least_direct_gap_eV": 2.48, "least_direct_gap_at": "Γ", "band_gap_with_spin_orbit_eV": null}, "ground_state": {"method": "r²SCAN+rVV10", "program": "dft", "energy_above_hull_meV_per_atom": 14, "band_gap_eV": 0.75, "band_gap_with_spin_orbit_eV": 0.6, "magnetic_order": "ferromagnetic", "kind_of_order_is_decided_in_this_method": false}, "notes_on_the_results": {"notes": ["Both edges belong to the majority spin.", "HSE06 with spin–orbit coupling isn't set up here for magnets. The change that the coupling makes in r²SCAN+rVV10 would leave a gap of 2.27 eV, but what it does to this partly filled shell there needn't hold in HSE06.", "The remaining notes are on the crystal's structure and ground state.", "The ground state's moments on plutonium are the spins alone, without the orbital moments that spin–orbit coupling brings. The real moments on plutonium, and their order, may be quite different, or they may vanish.", "The magnetic order is undecided, since the lowest states are too close to rank with confidence."]}, "run_times": {"this_property": ["HSE06 single point with band energies, 2 runs (8 atoms, 45 k-points, bands at 8 k-points, spin-polarised): 16 to 39 min each on 16 vCPUs (Intel Xeon).", "PBEsol+U single point, 2 runs (8 atoms, 12 k-points, spin-polarised): 10 to 15 s each on 4 vCPUs (Intel Xeon).", "PBEsol+U search for the lowest filling of the orbitals (8 atoms, 12 k-points, spin-polarised, light settings): 72 s on 4 vCPUs (Intel Xeon).", "Together these used 15 vCPU-hours."]}}